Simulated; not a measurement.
{"formula": "SrCe3Ti4O12", "space_group": "Pm", "property": "Bader charges", "method": {"name": "r²SCAN+U (U = 1 eV on Ce and 1.4 eV on Ti), with Bader's analysis of the density", "program": "our DFT code", "known_error": "In our tests on over 100 crystals, our DFT code's and VASP's mean charges of an element differed by 0.01 e in the median, and by about 0.3 e at most, in perchlorates, where our DFT code's match a calculation with all the electrons."}, "notes": ["Sites are numbered by element in the order of the structure's list, and are given only where an element's atoms differ by 0.05 e or more.", "A Bader charge is not an oxidation state: in a salt it's usually smaller, and in an alloy it also counts how the atoms share the space.", "Our own script averages the atoms' charges, and gives any maximum of the density on a bond between two like atoms of a non-metal or metalloid to those atoms.", "The remaining notes are on the crystal's structure and ground state.", "In our tests on oxides, the gap in r²SCAN with a U missed measured ones by 0.5 eV on average, and was about as often too wide as too narrow.", "r²SCAN+U can choose the wrong magnetic order, or give one to a crystal that really has none."], "caution": "The crystal's structure or ground state is in some doubt; see the notes after the results.", "values": {"mean_charges_e": {"Sr": 1.61, "Ce": 2.11, "Ti": 2.13, "O": -1.37}, "charges_of_unlike_sites_e": {"Ti1": 2.2, "Ti2": 2.06}, "mean_basin_volumes_Å3": {"Sr": 15.5, "Ce": 17.0, "Ti": 7.4, "O": 12.5}}, "structure": {"cell": {"a": 5.59, "b": 7.844, "c": 5.607, "beta": 90.26}, "sites": [["Sr", "1a", -0.0005, 0, -0.001], ["Ce", "1a", 0.4828, 0, 0.5008], ["Ce", "1b", 0.5018, 0.5, 0.4184], ["Ce", "1b", 0.9879, 0.5, 0.9161], ["Ti", "2c", 0.4931, 0.2471, 0.9619], ["Ti", "2c", 0.9941, 0.2488, 0.4617], ["O", "1a", 0.5547, 0, 0.9513], ["O", "1a", 0.9112, 0, 0.4583], ["O", "1b", 0.0699, 0.5, 0.4712], ["O", "1b", 0.414, 0.5, 0.9808], ["O", "2c", 0.2151, 0.2179, 0.7538], ["O", "2c", 0.2925, 0.2152, 0.2597], ["O", "2c", 0.7036, 0.2926, 0.6738], ["O", "2c", 0.7769, 0.2949, 0.1663]], "relaxed_in": "r²SCAN+U (U = 1 eV on Ce and 1.4 eV on Ti)", "starting_structure": "a guess, made by putting other elements into another crystal's structure, and relaxing or resizing it with learned potentials"}, "ground_state": {"method": "r²SCAN+U", "program": "our DFT code", "energy_above_hull_meV_per_atom": 7, "magnetic_order": "ferromagnetic", "kind_of_order_is_decided_in_this_method": false}, "notes_on_the_results": {"notes": ["The remaining notes are on the crystal's structure and ground state.", "The magnetic order is undecided, since the lowest states are too close to rank with confidence."]}, "run_times": {"this_property": ["Our DFT code, r²SCAN+U single point with Bader charges (20 atoms, 480 k-points, spin-polarised): 11 min on 16 vCPUs (Intel Xeon)."]}}